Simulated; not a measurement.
{"formula": "C4H8ClLiO2", "space_group": "P2_12_12_1", "property": "large polarons", "method": {"name": "r²SCAN+rVV10, by Fröhlich's model and Feynman's solution of it, from the band masses, the Born charges and the vibrations at Γ, with the response to a field in r²SCAN", "program": "dft", "known_error": "In our tests on six simple semiconductors and halides, the electrons' coupling lay within 20% of the value that follows from measurements in five (listed by Devreese, arXiv:cond-mat/0004497) and was half of it in CuCl (whose measured phonon we took from memory), and holes, edges of d or f bands and compounds of Pb, Bi or Po weren't tested."}, "notes": ["Masses are in electron masses, at the polar phonons' energy from each band edge, and α is the Fröhlich coupling. The model leaves out short-range forces, which can trap a carrier whatever its α.", "Here k is in the reciprocal vectors of the cell that is given.", "The remaining notes are on the crystal's structure and ground state.", "The gap in r²SCAN+rVV10 is typically 20 to 30% too narrow, by our tests."], "caution": "Some of these results are doubtful; see the notes after them.", "structure": {"cell": {"a": 7.114, "b": 7.437, "c": 11.359}, "sites": [["Li", "4a", 0.1393, 0.1226, 0.0366], ["H", "4a", -0.0037, 0.0333, 0.4706], ["H", "4a", 0.0391, 0.3333, 0.6042], ["H", "4a", 0.033, 0.8536, 0.6781], ["H", "4a", 0.0441, 0.2429, 0.4002], ["H", "4a", 0.0775, 0.5253, 0.2468], ["H", "4a", 0.0791, 0.0583, 0.7555], ["H", "4a", 0.0978, 0.8663, 0.2964], ["H", "4a", 0.1465, 0.6819, 0.8555], ["C", "4a", 0.0647, 0.0097, 0.2878], ["C", "4a", 0.0844, 0.1008, 0.4059], ["C", "4a", 0.1043, 0.8233, 0.8623], ["C", "4a", 0.1209, 0.9172, 0.7451], ["O", "4a", 0.1894, 0.0897, 0.2033], ["O", "4a", 0.2245, 0.9092, 0.9466], ["Cl", "4a", 0.1827, 0.6298, 0.4813]], "relaxed_in": "r²SCAN+rVV10", "starting_structure": "a measured one from the Crystallography Open Database"}, "values": {"electron_frohlich_coupling": 3.54, "electron_polaron_binding_meV": 123, "electron_polaron_mass_m_e": 3.5, "hole_frohlich_coupling": null, "hole_polaron_binding_meV": null, "hole_polaron_mass_m_e": null, "mean_longitudinal_polar_phonon_meV": 33}, "ground_state": {"method": "r²SCAN+rVV10", "program": "dft", "energy_above_hull_meV_per_atom": 194, "magnetic_order": "none"}, "notes_on_the_results": {"notes": ["ε∞ is 2.39 and ε₀ is 3.43, and 1/ε∞ − 1/ε₀, as a mean over directions, is 0.127. The longitudinal polar modes that screen most lie between 9 and 110 meV. One mean stands for them only roughly.", "Electrons, at Γ: the conductivity mass is 1.4, and α uses ⟨√m⟩² = 1.6. Summed over the polar modes, α is 3.54, and with a mean phonon of 33 meV the length √(ħ/2mω) is 8.5 Å. The polaron is bound by 123 meV, and its mass is 3.5. With the band's anisotropy, the coupling adds to the polaron's mass, to first order, as α = 4.05 would in a round band. By direction and band, the masses run from about 0.96 to 3.8 or more, so one mass stands for them only roughly.", "Holes, at a point near k = (0, 0.27, 0): the conductivity mass is 9.1, and α uses ⟨√m⟩² = 7.2. Summed over the polar modes, α is 7.50, and with a mean phonon of 33 meV the length √(ħ/2mω) is 4.0 Å. The polaron is bound by 293 meV, and its mass is 220. By direction and band, the masses run from about 5.7 to 22 or more, so one mass stands for them only roughly. The polaron's binding and mass are unsure, since so strongly coupled a carrier may well trap itself and hop, which a large polaron's model doesn't describe. None of these numbers for the holes counts as a value, since in some directions their band turns back short of the energy at which its mass is fitted, so that the fitted masses jump from one direction to the next.", "Each band within 0.12 eV of an edge is calculated out to 0.4 Å⁻¹ from it, and interpolated smoothly between the calculated directions. The conductivity mass is from the carriers' mean squared speed in those bands, by Boltzmann's weights. Their kT is set to two fifths of the phonons' energy, so that a parabolic band's current would be carried at that energy.", "For the coupling and the range of masses, a band is taken as a parabola in each direction, which understates α and the polaron's mass where it flattens further out. Where it doesn't reach the phonons' energy, the parabola is fitted where it comes nearest to that, and is rough. In the coupling, a split-off band counts by its Boltzmann factor at 300 K, or is left out if it's over 0.04 eV away and flat in some direction. A polaron's mass is the conductivity mass times the factor that Feynman's whole solution gives for the ellipsoid that best fits its band.", "The lowest vibration at Γ, at 46 cm⁻¹, is too near zero to tell whether the crystal would distort."]}, "run_times": {"this_property": ["r²SCAN+rVV10 finite-difference Γ-point phonons with their ground state (64 atoms, 18 k-points): 14 min on 16 vCPUs (Intel Xeon).", "r²SCAN DFPT permittivity and Born charges with their ground state (64 atoms, 18 k-points, further k-points of its own for the field's response): 13 s on 16 vCPUs (AMD EPYC).", "r²SCAN+rVV10 single point with band energies, 3 runs (64 atoms, 18 k-points): from 13 s (bands at 1 k-point) to 96 s (bands at 56 k-points) on 16 vCPUs (Intel Xeon), summing to 3.3 min.", "Together these used 4.7 vCPU-hours."]}}